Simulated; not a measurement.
{"formula": "Yb3Cu6Sn5", "space_group": "Immm", "property": "optical response and colour of a metal", "method": {"name": "r²SCAN", "program": "dft", "known_error": "In our tests on 21 metals, its reflectance near 633 nm missed the measured one by 4 percentage points in the median, but by 19 to 28 in copper, TiN and AuAl₂, and in an earlier test by 38 in VN."}, "notes": ["The spectrum is that of independent particles, without local fields or spin–orbit coupling. The free electrons' damping isn't calculated, but taken as 0.1 eV. The transitions between bands are smeared by 0.1 eV, and their lifetimes, which would smooth peaks and dips, are left out.", "A reflectance is a flat surface's at normal incidence, and the colour is that of its mirror reflection in daylight. They and ε are means over polarisations. The film is free-standing and has that mean ε, and the sunlight is AM1.5G. The sphere is far smaller than the wavelength, and a value for a range is a mean over photon energy.", "r²SCAN puts the filled d bands of Cu too high, so any transitions from them begin too low, in a true metal by some tenths of an eV. Correlation, which makes the electrons of a narrow f band heavier, is left out, so the real plasma energies are probably lower. r²SCAN misplaces the f levels of Yb, so the transitions from or to them are unreliable.", "The lowest plasmon is taken as the first energy at which ε₁ rises through zero with an ε₂ under 2, or under 5 if that zero is sharp. The strongest peak of energy loss can lie far higher. Over 8 eV ε₁ often grazes zero, so the plasmon can be many eV wide, and another zero could have counted. Its energy hasn't been tested against measurement.", "The remaining notes are on the crystal's structure and ground state.", "r²SCAN binds trivalent Yb too weakly, by about 0.6 eV for each Yb atom beyond its usual error, and divalent YbCl₂ by 0.4, in our tests against measurement. It also puts Yb's filled 4f levels too high, which narrows the gap of a compound of divalent Yb or closes it."], "caution": "The crystal's structure or ground state is in some doubt; see the notes after the results.", "values": {"unscreened_plasma_energy_of_free_electrons_eV": 3.45, "least_unscreened_plasma_energy_over_polarisations_eV": 3.18, "polarisation_of_plasmon_and_onset": "along b", "lowest_plasmon_eV": 13.63, "interband_onset_eV": null, "reflectance_percent": {"450 nm": 50, "550 nm": 54, "633 nm": 55, "650 nm": 55}, "permittivity_at_633_nm": {"ε1": -3.2, "ε2": 19}, "interband_ε2": {"0.5 eV": 72, "0.75 eV": 49, "1 eV": 34, "1.25 eV": 27, "1.5 eV": 24, "2 eV": 18, "3 eV": 13, "5 eV": 7.3}, "plasmonic_quality_−ε1/ε2_at_633_nm": 0.17, "colour_CIELAB": {"L*": 79, "a*": -1, "b*": 4, "C*": 4}, "sunlight_absorbed_by_an_opaque_piece_percent": 42, "daylight_through_a_10_nm_film_percent": 26, "width_of_hyperbolic_range_eV": 0.0, "absorption_of_a_small_sphere_in_water_um2_per_um3": {"400 to 700 nm": 16, "700 to 1350 nm": 5.6}, "mean_interband_ε2_from_800_to_2500_nm": 39}, "structure": {"cell": {"a": 4.332, "b": 9.879, "c": 12.651}, "sites": [["Yb", "2a", 0, 0, 0], ["Yb", "4i", 0, 0, 0.3084], ["Cu", "4h", 0, 0.1916, 0.5], ["Cu", "8l", 0, 0.2829, 0.12], ["Sn", "2d", 0.5, 0, 0.5], ["Sn", "8l", 0, 0.3475, 0.3311]], "relaxed_in": "r²SCAN", "starting_structure": "a measured one from the Crystallography Open Database"}, "ground_state": {"method": "r²SCAN", "program": "dft", "energy_above_hull_meV_per_atom": 2, "magnetic_order": "none"}, "notes_on_the_results": {"notes": ["The free electrons' plasma energy is 3.45 eV (3.4 along a, 3.8 along b and 3.2 along c). The plasmon is given for light polarised along b, where the crystal conducts best. With the transitions between bands, the lowest plasmon lies at 13.63 eV, where that polarisation's ε₁ rises through zero and ε₂, with the free electrons' part, is 0.53.", "For light polarised along b, the ε₂ of the transitions between bands is already over 1 at 0.3 eV, the lowest energy that is looked at, so no onset is given. A clear window, in which it stays under 1 just above the plasmon, is looked for only where the plasmon lies under 5 eV.", "At 633 nm, by axis, ε is 3.7 + 15i along a, −15 + 24i along b and 1.8 + 17i along c. Depending on the polarisation, it reflects 45% along a, 70% along b and 50% along c, a contrast of 25 points.", "The absorption of a small sphere of it in water has no strong, clear peak between 0.5 and 5 eV, but rises to 73 μm² per μm³ by 5 eV. The sphere's plasmon needs ε₁ near −3.5 and a small ε₂.", "From 2.62 eV to 3.69 eV, ε₁ is negative for one polarisation and positive for another, and that is the widest of several such stretches. But to count as hyperbolic it has to be larger in size than ε₂ in both, and no such range is 0.05 eV wide. Within that stretch it comes nearest at 3.44 eV, where ε is 1.8 + 13i along a, −3.1 + 11i along b and −3.0 + 13i along c.", "The remaining notes are on the crystal's structure and ground state.", "Spin–orbit coupling takes the ground state's density of states at the Fermi level from 0.66 to 1.49 per eV per atom. So large a change may come from a sharp peak, and is then unreliable."]}, "run_times": {"this_property": ["r²SCAN single point with independent-particle optics (14 atoms, 288 k-points, 144-point k-mesh for the optics, 224 bands, k·p interpolation between the k-points): 86 s on 16 vCPUs (AMD EPYC)."]}}